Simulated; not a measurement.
{"property": "binding of a point defect to a dislocation", "host": "ZnTe", "host_structure": "zinc-blende", "dislocation": "perfect screw dislocation", "burgers_vector": "1/2⟨110⟩, 4.32 Å long", "line": "⟨110⟩", "form": "another bonding, which relaxed from the start 'glide set, reconstructed with a double period'", "defect": "Se in place of Te", "series": ["Substitutes for Te, and its vacancy, at the perfect screw dislocation (glide set) in ZnTe, by defect", "Se in place of Te at the dislocations of ZnTe, by dislocation"], "definition": "The defect's energy in the perfect crystal less that at its best place found at the core, each over the same cell without it, so that a positive value means attraction. The defect is defined by the atoms added and removed, and may take any shape. The main value has the Fermi level at the middle of each method's own gap, and on each side the charge that HSE06 makes stable there, among those found. The cores' own bands keep their filling.", "cell": "A periodic cell of 576 atoms, 17.3 Å long along the line, has two straight dislocations of opposite sign. Each lies 21 Å from the nearest other, and the cell was strained to cancel its mean stress, except along the line. They were begun undissociated, and the cell is too small for widely split partials. One dislocation takes the defect.", "method": "Plane-wave PAW DFT in our DFT code, at 0 K, with no vibrations or spin–orbit coupling. Every run has a cutoff of 330 eV (the middle of its fade, and below the program's default for many elements), with our DFT code's larger frozen core for Te, and Gaussian smearing of 0.01 eV. r²SCAN relaxed the structures, at its own lattice. The values in HSE06 and a dielectric-dependent r²SCAN hybrid (12.7% exact exchange, which is 1/ε∞ in r²SCAN) are single points on those. Each supercell's energy follows our DFT code's search for lower electronic states, magnetic ones included. The reference is a perfect supercell of 576 atoms with the same length along the line. Forces are under 0.02 eV/Å, at the k-point (¼, ¼, ¼). Charged cells have Kumagai and Oba's correction, with r²SCAN's static permittivity (a mean of 10.5), and the two cells are aligned by the potential at the atoms farthest from the cores. A charge counts only where our own test finds its carriers bound to the defect, and not spread through the cell or along a core. A carrier that only a hybrid's own relaxation would trap is missed.", "search": "At the core the learned potential PET-MAD made 56 relaxations, from unlike sites and from random leaps. At each charge of the main search another learned potential relaxed 34 starts. DFT relaxed 23 structures: the lowest of those and some sites picked for their strain or bonding, and at other charges its own lowest and some with a bond opened. The perfect crystal was searched likewise, with 3 in DFT.", "known_errors": "This kind of calculation missed its small check against measurements. In Si, r²SCAN binds neutral O 44% and neutral B 90% more strongly than measured, and neutral Au 53% more weakly, though measurements average over sites. A weaker check of sites, mostly against images of nitride alloys, passed with 9 of 10: in eight cases in GaN, AlN and diamond (four from one experiment) r²SCAN puts the solute on the observed side of the core, as its size alone would, and in GaN it picks the dislocation that gathers more Al, but not the one that gathers more Mg. Binding energies in other hosts, and the charge levels, are unchecked. In 15 repeats, a cell with 1.8 times the atoms changed r²SCAN's binding by 0.025 eV (3%) on average, and by up to 0.08 eV (20%) for a charged dopant in GaAs. In 5, a longer line changed it by 0.016 eV (1%) on average. In 29 random cases, two searches from different seeds, one twice as wide and neither with exchanges of atoms, gave main values within 0.05 eV in 25. For a vacancy and an interstitial in SiC they differed by 0.6 and 0.7 eV (19 and 66%). In 6 cases the energy at some charge differed by over 0.1 eV, so the other charges and the levels are less sure. On 67 bindings in 14 semiconductors, r²SCAN in VASP differed by 0.024 eV (2%) on average, and at most by 0.18 eV (43%), for Cu in InP. That leaves out five in which VASP ended in another spin state, and those in which it gave no value. In 58 tests of r²SCAN, PBEsol and RPBE on small cells, these settings gave forces within 0.5% of those at 600 eV with the default cores.", "charge": {"at_the_core": 0, "in_the_perfect_crystal": 0}, "binding_energy_eV": {"r²SCAN": 0.15, "HSE06": 0.13, "dielectric-dependent r²SCAN hybrid": 0.16}, "agreement": "All find attraction. They span 0.03 eV, or 20% of their mean size.", "by_charge": {"+2": {"r²SCAN at the core": "4 Zn at 2.45–2.55 Å, 0.0 μB, but not stable while the clean core is neutral, so the core itself may hold these carriers", "r²SCAN in the perfect crystal": "leaves holes in a band"}, "+1": {"r²SCAN at the core": "4 Zn at 2.46–2.59 Å, 1.0 μB, but not stable while the clean core is neutral, so the core itself may hold these carriers", "r²SCAN in the perfect crystal": "not calculated"}, "0": {"r²SCAN at the core": "3 Zn at 2.33–2.45 Å, 0.0 μB", "r²SCAN in the perfect crystal": "4 Zn at 2.50–2.51 Å, 0.0 μB", "binding_eV": {"r²SCAN": 0.15, "HSE06": 0.13}}, "−1": {"r²SCAN at the core": "4 Zn at 2.46–2.60 Å, 1.0 μB, but not stable while the clean core is neutral, so the core itself may hold these carriers", "r²SCAN in the perfect crystal": "not calculated"}, "−2": {"r²SCAN at the core": "4 Zn at 2.43–2.72 Å, 0.0 μB, but not stable while the clean core is neutral, so the core itself may hold these carriers", "r²SCAN in the perfect crystal": "leaves electrons in a band"}}, "charge_levels": {"about": "Transitions between the charges that count, in eV above the perfect crystal's valence edge, so with no shallow, hydrogen-like ones. HSE06 has only the charges that r²SCAN makes stable, or nearly so, in or near its gap, at the core or in the crystal. The core's are given only within the window in which the clean core stays neutral, as judged by the clean array's bands and by opening or forming a bond to trap two carriers, with like trials of one. Here it's narrowed by a deeper trap, which separate runs found by relaxing a guest's charged form without the guest.", "r²SCAN": {"crystal's_gap": 1.8, "in_the_perfect_crystal": "none found", "window": [0.12, 1.45], "at_the_core": "none found", "binding_eV_with_the_Fermi_level_at_the_window's_ends": [0.15, 0.15]}, "HSE06": {"crystal's_gap": 2.24, "in_the_perfect_crystal": "none found", "window": [0.3, 1.84], "at_the_core": "none found", "binding_eV_with_the_Fermi_level_at_the_window's_ends": [0.13, 0.13]}}, "by_place": {"about": "r²SCAN's binding at each unlike place that it relaxed, with the charge 0 there and in the perfect crystal.", "columns": ["x from the core's middle (Å)", "y", "the clean site's volume (% over the crystal's)", "nearest atoms", "binding (eV)"], "rows": [[0.8, -0.8, 9.9, "3 Zn at 2.33–2.45 Å", 0.15], [4.3, -0.9, -2.1, "3 Zn at 2.41–2.42 Å", 0.12], [4.3, -0.8, -2.1, "4 Zn at 2.46–2.69 Å", 0.05], [-1.0, 3.0, 0.7, "4 Zn at 2.43–2.60 Å", 0.01], [-11.1, 9.9, 0.2, "4 Zn at 2.50–2.51 Å", -0.01, "between the dislocations"]]}, "structures_in_r²SCAN": {"about": "Of the main states. Atoms are given in Å from the guest, with z along the line, and at the core y normal to {111}. The crystal's nearest neighbours are 2.65 Å apart. A Löwdin charge depends on its basis, and suits only a comparison of the two places.", "clean_core": {"period_ang": 4.32, "in_8.65_ang_of_line": {"rings_of_3_4_5_or_7_atoms": {}, "atoms_without_their_four_usual_neighbours": {"Te bonded to 3 Zn": 2, "Zn bonded to 3 Te": 2}}, "shortest_and_longest_bonds_ang": {"Zn–Te": [2.5, 2.8]}, "least_and_greatest_bond_angle_deg": [86, 134]}, "at_the_core": {"ang_from_the_core's_middle": 1.2, "clean_site's_Voronoi_volume_percent_over_the_crystal's": 9.9, "clean_site's_neighbours": {"Zn": 3}, "electron's_potential_energy_at_the_clean_site_over_the_far_atoms'_eV": 0.48, "nearest_atoms": "3 Zn at 2.33–2.45 Å", "ang_off_its_site": 0.17, "host_atoms_that_moved_over_0.3_bonds": 0, "Lowdin_charge_e": -1.03, "moment_added_to_the_cell_muB": 0.0, "atoms": ["Se 0.00 0.00 0.00", "Zn -1.86 1.14 0.83", "Zn -0.18 -2.42 0.15", "Zn 2.04 0.81 1.09", "Te 3.47 0.00 -1.16", "Zn 2.12 0.88 -3.23", "Te 1.03 -3.45 -1.97", "Te -1.80 3.72 0.42", "Te -0.06 0.06 4.18", "Zn -2.05 1.27 -3.51", "Te -2.70 -3.33 -0.34", "Te 1.04 -3.46 2.33", "Te -4.20 0.15 1.31", "Te 1.97 3.47 1.86", "Te -0.07 0.06 -4.41", "Zn 0.74 4.48 -0.18", "Zn 3.52 -2.61 -1.59", "Te 3.50 0.00 3.14", "Te 1.99 3.51 -2.46"]}, "in_the_perfect_crystal": {"nearest_atoms": "4 Zn at 2.50–2.51 Å", "ang_off_its_site": 0.0, "host_atoms_that_moved_over_0.3_bonds": 0, "Lowdin_charge_e": -1.04, "moment_added_to_the_cell_muB": 0.0, "relaxation_volume_from_the_cell's_pressure_ang3": -12.5, "atoms": ["Se 0.00 0.00 0.00", "Zn 0.00 -2.50 0.00", "Zn 2.36 0.83 0.00", "Zn -1.18 0.83 2.05", "Zn -1.18 0.83 -2.05", "Te -1.23 3.49 2.14", "Te -1.23 3.49 -2.14", "Te 3.71 0.00 2.14", "Te 1.23 -3.49 2.14", "Te -3.71 0.00 2.14", "Te 3.71 0.00 -2.14", "Te 2.47 3.49 0.00", "Te -3.71 0.00 -2.14", "Te 1.23 -3.49 -2.14", "Te -2.47 -3.50 0.00", "Te 0.00 0.00 4.29", "Te 0.00 0.00 -4.29"]}}, "run_times": ["r²SCAN relaxation of the host alone in the dipole's cell, with a search for lower electronic states, in our DFT code (576 atoms): 56 s on one H100.", "a search of a defect's sites and shapes, with the learned potential PET-MAD, 2 runs (576 atoms): 247 to 341 s each on 16 vCPUs (AMD EPYC 9755).", "r²SCAN relaxation of the defect in the dipole's cell, with a search for lower electronic states, in our DFT code, 23 runs (576 atoms): 59 to 182 s each on one H100.", "relaxations with a learned potential, and not DFT, 8 runs (576 atoms): 2 to 10 s each on one shared H100.", "r²SCAN relaxation of the host after the guest has left, in the dipole's cell, with a search for lower electronic states, in our DFT code, 9 runs (576 atoms): 61 to 73 s each on one H100.", "HSE06 single point of the defect in the dipole's cell, with a search for lower electronic states, in our DFT code, 4 runs (576 atoms): 152 to 162 s each on one H100.", "HSE06 single point of the host alone in the dipole's cell, with a search for lower electronic states, in our DFT code (576 atoms): 124 s on one H100.", "r²SCAN relaxation of carriers that the clean core traps, in the dipole's cell, with a search for lower electronic states, in our DFT code, 8 runs (576 atoms): 65 to 171 s each on one H100.", "HSE06 single point of carriers that the clean core traps, in the dipole's cell, with a search for lower electronic states, in our DFT code (576 atoms): 128 s on one H100.", "dielectric-dependent r²SCAN hybrid single point of the defect in the dipole's cell, with a search for lower electronic states, in our DFT code (576 atoms): 215 s on one H100.", "dielectric-dependent r²SCAN hybrid single point of the host alone in the dipole's cell, with a search for lower electronic states, in our DFT code (576 atoms): 191 s on one H100.", "r²SCAN relaxation of the host alone in the perfect supercell, with a search for lower electronic states, in our DFT code (576 atoms): 49 s on one H100.", "r²SCAN relaxation of the defect in the perfect supercell, with a search for lower electronic states, in our DFT code, 3 runs (576 atoms): 62 to 77 s each on one H100.", "HSE06 single point of the defect in the perfect supercell, with a search for lower electronic states, in our DFT code (576 atoms): 147 s on one H100.", "HSE06 single point of the host alone in the perfect supercell, with a search for lower electronic states, in our DFT code (576 atoms): 127 s on one H100.", "dielectric-dependent r²SCAN hybrid single point of the defect in the perfect supercell, with a search for lower electronic states, in our DFT code (576 atoms): 213 s on one H100.", "dielectric-dependent r²SCAN hybrid single point of the host alone in the perfect supercell, with a search for lower electronic states, in our DFT code (576 atoms): 191 s on one H100."]}